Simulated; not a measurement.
{"formula": "Gd3Ru", "space_group": "Pnma", "property": "Mössbauer parameters", "of": {"nucleus": "155Gd"}, "method": {"name": "r²SCAN", "program": "dft", "known_error": "In our tests its isomer shifts missed 17 measured ones by 0.02 mm/s on average, of a range of 0.7."}, "notes": ["The parameters are for atoms at rest. Velocities are for the γ ray of 86.5 keV. The coupling is eQVzz, for the ground level's tabulated quadrupole moment Q of +1270 mb (Stone, IAEA, INDC(NDS)-0833, 2021). A site's number counts its element's sites in the structure's order.", "The isomer shift is against a source in SmPd₃, from the density at the nucleus by a straight line that is fitted to the measured shifts of 17 sites. Thirteen of those sites are in closely related silicides, and none is in an oxide. In our tests on three metals, Vzz was 0.4 to 1.6 times the measured one.", "Spin–orbit coupling is left out, which can move the gradients at and beside Gd. In our tests it moved some heavy elements' by next to nothing, and Bi's in Bi₂Se₃ by over half.", "The gradients are those of the magnetic state, whose order, uneven filling of the orbitals or slight distortion can give a site a gradient or an asymmetry that the structure's symmetry forbids.", "Where the asymmetry is near 1, the signs and Vzz's axis say little.", "The remaining notes are on the crystal's structure and ground state.", "r²SCAN can give a metal moments that are too large, or that the real one lacks, and can choose the wrong order."], "caution": "The crystal's structure or ground state is in some doubt; see the notes after the results.", "values": {"sites": {"Gd1": {"isomer_shift_mm_per_s": 0.03, "quadrupole_coupling_mm_per_s": 2.76, "Vzz_1e21_V_per_m2": 6.27, "asymmetry": 0.92, "Vzz_axis": "along b"}, "Gd2": {"isomer_shift_mm_per_s": 0.02, "quadrupole_coupling_mm_per_s": 3.52, "Vzz_1e21_V_per_m2": 7.99, "asymmetry": 0.77, "Vzz_axis": "at 81° to its shortest bond (to Ru)"}}, "mean_isomer_shift_mm_per_s": 0.02}, "structure": {"cell": {"a": 7.227, "b": 9.575, "c": 6.329}, "sites": [["Gd", "4c", 0.0453, 0.25, 0.1429], ["Gd", "8d", 0.1716, 0.0671, 0.6701], ["Ru", "4c", 0.3801, 0.25, 0.9461]], "relaxed_in": "r²SCAN", "starting_structure": "a calculated one from the Open Quantum Materials Database"}, "ground_state": {"method": "r²SCAN", "program": "dft", "energy_above_hull_meV_per_atom": 0, "magnetic_order": "ferromagnetic", "kind_of_order_is_decided_in_this_method": false}, "notes_on_the_results": {"notes": ["No hyperfine field is given, since in our tests at Eu and Gd its contact part was 3 to 8 times the whole measured field.", "The remaining notes are on the crystal's structure and ground state.", "The magnetic order is undecided, since the lowest states are too close to rank with confidence."]}, "run_times": {"this_property": ["r²SCAN single point with electric field gradients, 2 runs (16 atoms, spin-polarised): 81 s (200 k-points) and 2.5 min (448 k-points) on 16 vCPUs (AMD EPYC)."]}}